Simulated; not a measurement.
{"formula": "Ca2SnBr6", "space_group": "P-31m", "property": "lattice thermal conductivity", "of": {"temperature_K": 600}, "method": {"name": "the phonons' Boltzmann equation with three-phonon, four-phonon and isotope scattering, and wave-like tunnelling between branches, on forces from r²SCAN+rVV10", "program": "The DFT code, phono3py 4.13 and FourPhonon 1.3, with our own scripts for the force constants", "known_error": "In our tests near 300 K, some in PBEsol, crystals that were too anharmonic for this method or had imaginary modes came out at 0.3 to 4 times the measured value."}, "notes": ["The crystal is taken as perfectly ordered, and any mixing of its elements on one kind of site, as in a solid solution, would usually lower the conductivity, and greatly if their masses differ widely.", "Wavevectors q are in the reciprocal axes of the conventional cell.", "The values leave out spin–orbit coupling.", "The remaining notes are on the crystal's structure and ground state.", "The gap of a halide in r²SCAN+rVV10 is typically 25 to 35% too narrow, by our tests."], "caution": "Some of these results are doubtful; see the notes after them.", "values": {"conductivity_W_per_m_K": null}, "structure": {"cell": {"a": 7.381, "c": 6.247}, "sites": [["Ca", "2c", "1/3", "2/3", 0], ["Sn", "1a", 0, 0, 0], ["Br", "6k", 0.3425, 0, 0.2531]], "relaxed_in": "r²SCAN+rVV10", "starting_structure": "a calculated one from the Alexandria database"}, "ground_state": {"method": "r²SCAN+rVV10", "program": "dft", "energy_above_hull_meV_per_atom": 14, "magnetic_order": "none"}, "notes_on_the_results": {"notes": ["The conductivity isn't settled, since in displacements as large as thermal motion's at 600 K the cubic forces are 36.5% of the harmonic ones, and we trust force constants of the lattice at rest only up to 30%. The fitted force constants give no imaginary phonon.", "Its phonons' widths are on average 10.6% of their frequencies, where we trust this perturbation theory only up to 8%. Without four-phonon scattering, whose calculated rates are unsure once they are so high, the mean width would be 6.3%. Much of the heat would pass by tunnelling between modes, which this method overestimates in a crystal of weakly bound layers, chains or molecules. The solution itself came to 0.50 W/(m K), as a mean over directions. That and the figures below may be far off, and count as no values. In our tests, crystals that were too anharmonic mostly came out at 0.4 to 0.9 times their measured conductivities, but CuI at 4 times. The force constants were fitted to the forces in 100 randomly displaced supercells, with Born charges found by perturbation theory with r²SCAN.", "By direction, the solution came to 0.64 W/(m K) in the plane of a and b, and 0.22 along c. The lowest isn't settled, since much of it is tunnelling between modes, which this method overestimates across weakly bound layers or chains.", "The heat capacity is 1.26 MJ/(m³ K). In displacements as large as classical thermal motion's, the cubic forces are 37% of the harmonic ones. The strongest bonds set that figure, which says little of a loosely held atom. Over all the modes, most of which carry little heat, the phonons' widths are on average 10.6% of their frequencies, and would be 6.3% without four-phonon scattering. Four-phonon collisions make 30% of the scattering of those that carry the heat.", "Half of the heat is carried by phonons below 32 cm⁻¹, and nine tenths below 78, in a spectrum that reaches 242 and whose widest gap runs from 136 to 171. Half is carried by free paths of over 3.2 nm, in modes that hold 2.5% of the heat capacity. Half is carried by phonons that are faster than 1.4 km/s, and half by those that live longer than 2.2 ps. These medians follow whichever modes still carry the heat, so more scattering can raise them.", "By frequency, in steps of 20 cm⁻¹ from zero, the shares of the heat are 27, 35, 16, 13, 3 and 3%, with 4% above 120. By branch, counted from the lowest at each wavevector, the first 6 carry 12, 23, 15, 17, 5 and 7%, and the other 21 together 19%.", "These are the 8 modes with the largest shares of the heat on this mesh of 1,331 wavevectors, each with its number of equivalent wavevectors, its frequency, speed and lifetime, and their joint share: branch 2 at q = (1/11, 0, 0), ×6, 9 cm⁻¹, 2.0 km/s, 28 ps, 3.7%; branch 2 at q = (1/11, 0, 1/11), ×12, 10 cm⁻¹, 1.8 km/s, 19 ps, 3.6%; branch 1 at q = (1/11, 0, 1/11), ×12, 10 cm⁻¹, 1.4 km/s, 18 ps, 2.1%; branch 3 at q = (1/11, 0, 0), ×6, 15 cm⁻¹, 3.1 km/s, 6.3 ps, 2.1%; branch 2 at q = (2/11, −1/11, 1/11), ×6, 14 cm⁻¹, 1.7 km/s, 23 ps, 1.6%; branch 4 at q = (1/11, 1/11, 0), ×6, 26 cm⁻¹, 3.1 km/s, 6.3 ps, 1.5%; branch 4 at q = (1/11, 1/11, 1/11), ×6, 26 cm⁻¹, 2.9 km/s, 7.0 ps, 1.4%; branch 4 at q = (2/11, 0, 1/11), ×12, 31 cm⁻¹, 2.8 km/s, 3.8 ps, 1.4%. The modes nearest Γ also stand for the longer waves that the mesh misses, so their shares, and those of the lowest frequencies, depend on the mesh. The four-phonon rates are sampled at random, so the lifetime and share of a mode that is scattered mostly that way can be far off.", "It would be 36% higher without four-phonon scattering, the same with one isotope of each element, and the same by relaxation times. Tunnelling between modes gives 34% of it, or 0.17 W/(m K), which is left out of the shares of the heat above. Our own correction for the longest sound waves, which phono3py's mesh samples poorly, gives 5% of the conductivity. In grains of 100 nm, whose walls scatter every phonon, it is 0.47 W/(m K), or 94% as much. That includes 0.17 W/(m K) of tunnelling, which was calculated again with the walls' scattering added to the modes' widths. Of the heat in those grains, tunnelling aside, half is carried below 34 cm⁻¹ and nine tenths below 82, and the lowest three branches carry 49%. Tunnelling isn't calculated again for the mean values without four-phonon scattering and with one isotope of each element, but is held at 0.17 W/(m K).", "By the fitted force constants, the lowest optical mode at Γ is 14 cm⁻¹, with 72% of its kinetic energy on Br and 22% on Sn; and the lowest mode of the waves that double the cell, at L, is 20 cm⁻¹, with 65% of its kinetic energy on Br and 35% on Sn. Under 40 cm⁻¹ the fit can be off by tens of cm⁻¹, and can hide a weak instability. A mode can be low because its atoms are heavy, so these shares needn't show which atom is held most loosely.", "At 600 K its phonons are strongly damped. Heat then also shifts their frequencies, which is left out, and can change the value by a third or more.", "A separate calculation of its harmonic spectrum, by frozen waves, found no imaginary mode at its own wavevectors."]}, "run_times": {"this_property": ["Drawing of randomly displaced supercells: 1 s on 4 vCPUs (AMD EPYC).", "r²SCAN+rVV10 single point, 68 runs: from 8 s (27 atoms, 4 k-points) to 41 s (36 atoms, 4 k-points) on 4 vCPUs, summing to 25 min.", "r²SCAN+rVV10 single point, 36 runs: from 4 s (27 atoms, 2×2×2 k-mesh) to 18 s (45 atoms, 4 k-points) on 16 vCPUs, summing to 4.7 min.", "r²SCAN DFPT permittivity and Born charges with their ground state (9 atoms, 36 k-points, further k-points of its own for the field's response): 37 s on 4 vCPUs (Intel Xeon).", "phono3py and FourPhonon, phonon Boltzmann transport with three-phonon scattering and randomly sampled four-phonon processes, after a fit of force constants to given forces (9 atoms, 1,331 three-phonon q-points): 4.0 min on 16 vCPUs (AMD EPYC).", "Together these used 4.1 vCPU-hours."]}}